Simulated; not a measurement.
{"formula": "ScPt2Zn", "space_group": "Pmmn", "property": "relaxed structure and formation energy", "method": {"name": "r²SCAN", "program": "our DFT code", "known_error": "On alloys and other crystals with few anions or none in our tests, it missed measured formation enthalpies by 0.05 eV per atom and volumes by 1.5% on average. Its competing phases and elements may have used any of our builds. Put on one zero, their energies agreed within 0.13 meV per atom in nine of ten, but about one magnetic run in fifty ended in another state."}, "notes": ["A learned potential took the relaxation's first steps, and DFT finished it. No distortion of lower symmetry was looked for, except any that an order of spins or orbitals brings, so the crystal may be unstable against one.", "The values with spin–orbit coupling rest on a further run, with no atom moved. All the others leave it out. In our tests on six compounds, our DFT code and VASP differed by 0.01 eV per atom on average in the coupling's effect on the formation energy.", "The hull is built from a list of measured and predicted phases of these elements, in the same method. Most of those were relaxed by a learned potential and then loosely by DFT, which in a few left the potential's cell as it was.", "In our tests the cohesive energies of 22 transition metals missed by 0.4 eV per atom on average, and a compound carries its elements' errors in proportion.", "The states at the Fermi level are averaged over about 0.1 eV.", "The formation energy is relative to hcp Sc (ferromagnetic in r²SCAN, unlike the real metal; the moments lower that metal by about 40 meV per Sc atom), fcc Pt and hcp Zn."], "structure": {"origin_choice": 2, "cell": {"a": 4.619, "b": 5.726, "c": 4.768}, "sites": [["Sc", "2a", 0.25, 0.25, 0.1875], ["Pt", "4e", 0.25, 0.001, 0.6952], ["Zn", "2b", 0.25, 0.75, 0.2074]], "relaxed_in": "r²SCAN", "before_relaxation": {"source": "a calculated one from the Alexandria database", "space_group": "Pmmn", "origin_choice": 2, "cell": {"a": 4.655, "b": 5.74, "c": 4.829}, "sites": [["Sc", "2a", 0.25, 0.25, 0.1836], ["Pt", "4e", 0.25, 0.0009, 0.6922], ["Zn", "2b", 0.25, 0.75, 0.2036]]}}, "values": {"formation_energy_eV_per_atom": -1.031, "energy_above_hull_meV_per_atom": 18, "cohesive_energy_eV_per_atom": 5.25, "band_gap_eV": 0.0, "states_at_fermi_level_per_eV_per_atom": 0.37, "unenhanced_sommerfeld_coefficient_mJ_per_K2_per_mol_of_atoms": 0.88, "density_g_per_cm3": 13.18, "volume_Å3_per_atom": 15.77, "magnetic_order": "none", "formation_energy_with_spin_orbit_eV_per_atom": -1.0, "band_gap_with_spin_orbit_eV": 0.0, "states_at_fermi_level_with_spin_orbit_per_eV_per_atom": 0.36, "dimensions_of_bonding": 3, "is_polar": false, "nearest_neighbours_Å": {"Pt–Zn": 2.73, "Sc–Pt": 2.75}, "neighbours": {"Sc": "8 Pt (2 at 2.75, 4 at 2.78 and 2 at 2.81 Å) and 4 Zn (2 at 2.86 and 2 at 2.98 Å) [anticuboctahedron]", "Pt": "4 Zn (1 at 2.73, 2 at 2.75 and 1 at 2.83 Å), 4 Sc (1 at 2.75, 2 at 2.78 and 1 at 2.81 Å) and 4 Pt (1 at 2.85, 1 at 2.87 and 2 at 2.97 Å) [anticuboctahedron]", "Zn": "8 Pt (2 at 2.73, 4 at 2.75 and 2 at 2.83 Å) and 4 Sc (2 at 2.86 and 2 at 2.98 Å) [anticuboctahedron]"}, "lowest_mixture_of_other_formulas": [{"formula": "Sc2Pt5Zn", "space_group": "Pbam", "share_of_atoms": 0.444, "formation_energy_eV_per_atom": -1.132, "structure_is_by_analogy": true}, {"formula": "ScPtZn", "space_group": "Cmcm", "share_of_atoms": 0.333, "formation_energy_eV_per_atom": -1.015, "structure_is_from": "the Materials Project"}, {"formula": "ScPt4Zn3", "space_group": "I4/mmm", "share_of_atoms": 0.222, "formation_energy_eV_per_atom": -0.854, "structure_is_by_analogy": true}], "energy_above_that_mixture_meV_per_atom": 1}, "notes_on_the_results": {"notes": ["The crystal lies 18 meV per atom above another structure of this formula, one from OQMD in space group I4/mmm. That structure has a formation energy of −1.048 eV per atom and 15.6 Å³ per atom, and is listed with 4 atoms in its primitive cell. On its own mesh of k-points, that structure's gap is zero in r²SCAN.", "No lower state came from starting with parallel or opposed spins."]}, "run_times": {"relaxation_and_ground_state": ["The learned potential PET-MAD, first guess at the structure, which DFT may not use (8 atoms): 10 s on 4 vCPUs (AMD EPYC).", "Our DFT code, r²SCAN single point, 9 runs (8 atoms): from 9 s (72 k-points, spin-polarised) to 36 s (240 k-points, spin-polarised, light settings) on 4 vCPUs (Intel Xeon), summing to 3.2 min.", "Our DFT code, r²SCAN single point, 4 runs (16 atoms, spin-polarised, light settings): from 8 s to 22 s (both of those: 120 k-points) on 16 vCPUs, summing to 56 s.", "Our DFT code, r²SCAN relaxation, 2 runs (8 atoms): 11 s (756 k-points, 4 steps) and 14 s (300 k-points, 5 steps) on 16 vCPUs.", "Our DFT code, r²SCAN single point with band energies (8 atoms, 360 k-points, bands at 280 k-points): 6 s on 16 vCPUs (AMD EPYC).", "Our DFT code, r²SCAN single point with density of states (8 atoms, 180 k-points, 1,440-point k-mesh for the density of states): 7 s on 16 vCPUs (AMD EPYC).", "Our DFT code, r²SCAN+SOC single point with density of states (8 atoms, 180 k-points, 1,440-point k-mesh for the density of states): 23 s on 16 vCPUs (AMD EPYC).", "Together these used 45 vCPU-minutes."]}}